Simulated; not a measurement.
{"formula": "FeOF", "space_group": "Pnma", "property": "orbital make-up of the electronic states", "method": {"name": "r²SCAN+U (U = 2.5 eV on Fe), with Löwdin's projections of the states", "program": "our DFT code", "known_error": "In our tests on eleven compounds of Cr to Ni, VASP's U, which acts on other orbitals than our DFT code's, gave the d states 1 to 9 points more of the valence edge, in one made the lowest empty state another band's, and moved the d states' centre up by up to 0.4 eV and the anion's p down by up to 0.6 in the five where those were compared, while another choice of orbitals often changes a share by 10 to 60% of itself."}, "notes": ["Our DFT code projects the states on free atoms' orbitals, made orthogonal by Löwdin's method, and our own script averages over energy, so counts and shares are approximate.", "A shell's centre is the mean energy of the middle 80% of its filled states, over all its element's atoms, and its marks are the means around their 10% and 90% points. Its count includes its share of the bonds, so a formally empty shell has one too.", "What a shell has below the lowest energy that is counted, as in the 2s bands of N, O and F, is left out, so its count can be short.", "Energies are from the valence-band top, and states are counted down to −12 eV. A shell may have gaps between its marks, so its centre is a mean and needn't be a level. Weight in a distant band can pull a mark far out, and the centre too.", "The U lowers the filled states of the shell that it acts on and raises the empty ones, so these figures depend on its size.", "The shares of the highest filled and the lowest empty state are means over any states that are degenerate with them. Those within 0.3 eV can differ, since a flatter band nearby can outweigh that state.", "The rest of the states lies in shells that aren't named, such as most elements' outer s, or in no orbital, as between the atoms. Most metals' empty p shells aren't projected on, so their neighbours' counts and shares take in part of that weight.", "The remaining notes are on the crystal's structure and ground state.", "In our tests on oxides, the gap in r²SCAN with a U missed measured ones by 0.5 eV on average, and was about as often too wide as too narrow.", "r²SCAN+U can choose the wrong magnetic order, or give one to a crystal that really has none."], "caution": "The crystal's structure or ground state is in some doubt; see the notes after the results.", "values": {"filled_shells": {"Fe 3d": {"electrons_per_atom": 5.6, "centre_eV": -5.29, "lower_mark_eV": -6.8, "upper_mark_eV": -1.3}, "O 2p": {"electrons_per_atom": 5.2, "centre_eV": -2.25, "lower_mark_eV": -5.7, "upper_mark_eV": -0.4}, "F 2p": {"electrons_per_atom": 5.7, "centre_eV": -3.78, "lower_mark_eV": -5.9, "upper_mark_eV": -2.0}}, "shares_within_0.3_eV_of_the_valence_band_top_percent": {"O 2p": 67, "Fe 3d": 22, "F 2p": 8, "the rest": 2}, "shares_within_0.3_eV_of_the_conduction_band_bottom_percent": {"Fe 3d": 92, "O 2p": 5, "F 2p": 2, "the rest": 1}, "shares_of_the_highest_filled_state_percent": {"O 2p": 64, "Fe 3d": 26, "F 2p": 9, "the rest": 1}, "shares_of_the_lowest_empty_state_percent": {"Fe 3d": 94, "O 2p": 3, "F 2p": 1, "the rest": 2}}, "structure": {"cell": {"a": 9.577, "b": 3.037, "c": 4.962}, "sites": [["Fe", "4c", 0.1572, 0.25, 0.0218], ["O", "4c", 0.2714, 0.25, 0.3282], ["F", "4c", 0.4683, 0.25, 0.6928]], "relaxed_in": "r²SCAN+U (U = 2.5 eV on Fe)", "starting_structure": "a calculated one from the Materials Project"}, "ground_state": {"method": "r²SCAN+U", "program": "our DFT code", "energy_above_hull_meV_per_atom": 19, "magnetic_order": "antiferromagnetic"}, "notes_on_the_results": {"notes": ["The remaining notes are on the crystal's structure and ground state.", "Another structure of this formula, one from the Materials Project in space group P4_2/m, lies 17 meV per atom below the crystal."]}, "run_times": {"this_property": ["Our DFT code, r²SCAN+U single point with density of states (12 atoms, 120 k-points, 1,188-point k-mesh for the density of states, spin-polarised): 53 s on 16 vCPUs (AMD EPYC)."]}}